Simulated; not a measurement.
{"formula": "Cs5AgSb2", "space_group": "R-3m", "property": "Mössbauer parameters", "of": {"nucleus": "121Sb"}, "method": {"name": "r²SCAN+rVV10", "program": "dft", "known_error": "In our tests its isomer shifts missed 16 measured ones by 0.5 mm/s on average, and its quadrupole couplings missed 83 measured ones of various elements, three of them Sb's, by 10% in the median."}, "notes": ["The parameters are for atoms at rest. Velocities are for the γ ray of 37.13 keV. The coupling is eQVzz, for the ground level's tabulated quadrupole moment Q of −543 mb (Stone, IAEA, INDC(NDS)-0833, 2021).", "The isomer shift is against InSb, from the density at the nucleus by a straight line that is fitted to the measured shifts of 16 sites. In our tests that line put InSb itself at +0.47 mm/s, and not at zero. How well it ranks similar crystals hasn't been tested.", "Spin–orbit coupling is left out, which can move the gradients at and beside Sb. In our tests it moved some heavy elements' by next to nothing, and Bi's in Bi₂Se₃ by over half.", "The remaining notes are on the crystal's structure and ground state.", "The gap in r²SCAN+rVV10 is typically 20 to 30% too narrow, by our tests."], "structure": {"cell": {"a": 6.421, "c": 30.052}, "sites": [["Cs", "3a", 0, 0, 0], ["Cs", "6c", 0, 0, 0.1379], ["Cs", "6c", 0, 0, 0.2836], ["Ag", "3b", 0, 0, 0.5], ["Sb", "6c", 0, 0, 0.4113]], "relaxed_in": "r²SCAN+rVV10", "starting_structure": "a calculated one from the Alexandria database"}, "values": {"sites": {"Sb": {"isomer_shift_mm_per_s": 0.87, "quadrupole_coupling_mm_per_s": -3.49, "Vzz_1e21_V_per_m2": 7.95, "asymmetry": 0, "Vzz_axis": "along c (towards a neighbouring Ag)"}}}, "ground_state": {"method": "r²SCAN+rVV10", "program": "dft", "energy_above_hull_meV_per_atom": 0, "magnetic_order": "none"}, "notes_on_the_results": {"notes": ["By Löwdin's projections, Sb's valence shell holds 1.62 s and 3.97 p electrons, of which the p orbital along the axis of Vzz holds 1.27 electrons, and the two across it 1.35 each on average. These counts move charge from anions to cations, so they compare only between sites with like neighbours, and to about 0.03 electron. In our tests an imbalance of under 0.2 electron followed the gradient poorly. In a few test crystals an s electron was worth about −19 mm/s of shift, and a p electron +1."]}, "run_times": {"this_property": ["r²SCAN+rVV10 single point with electric field gradients (8 atoms, 108 k-points): 28 s on 4 vCPUs (Intel Xeon).", "r²SCAN+rVV10 single point (8 atoms, 108 k-points): 39 s on 4 vCPUs (Intel Xeon).", "Together these used 4.5 vCPU-minutes."]}}